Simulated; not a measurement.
{"material": "MgIn on diamond(111)", "family": "contacts to diamond", "design": {"semiconductor": "diamond", "face": "(111)", "contact": "MgIn", "termination": null}, "name": "MgIn on diamond(111)", "semiconductor": "diamond", "semiconductor_face": "(111)", "contact": "MgIn", "contact_structure": "relaxed from COD 1538230", "contact_space_group": "P4/mmm", "spin": "none, so any magnetic order is left out", "terminating_element": null, "segregated_element": null, "method": "Periodic cells of alternating semiconductor and contact, each with two interfaces and its own orientation of the contact, which takes the strain. The learned potential PET-MAD chose each cell's endings and arrangement. Our DFT code then relaxed all but the semiconductor's middle in r²SCAN (PAW, 480 eV). A barrier joins r²SCAN's Fermi level to the bulk's HSE06 band edges through the electrostatic potential in that middle, with spin–orbit coupling in the valence edge. It and the interface energy are means of the cell's two interfaces. The interface energy is against the bulk semiconductor and the strained contact, whose strain energy is the learned potential's, at the chemical potentials given, and against the pure element for any added atoms. A relaxation has settled once its forces are under 0.12 eV/Å and the next step promises under 0.03 eV, or once they are under 0.35 eV/Å and two steps have gained under 0.03 eV.", "check_against_measurements": {"summary": "This method failed its comparison with measurements on such contacts. Against published hole barriers of 38 contacts on bare or terminated diamond, it was 0.62 eV off (root mean square), and 0.31 eV too high on average. The difference between two contacts or terminations was 0.66 eV off, which ties with the 0.67 eV of predicting none. Compounds and interface energies are unchecked. That comparison came before terminated faces were made to keep their order, and a rerun of most of those cases was no better. The calculated gap is 5.30 eV, against a measured 5.47 (as quoted by Baumann and Nemanich, Journal of Applied Physics 83, 2072, 1998). So these values are this method's, and aren't known to be a real contact's.", "properties": {}}, "notes": ["every interface is clean and at 0 K; the search lets the outer 3 to 4 Å of each crystal mix, which for a reactive metal can take up most or all of the contact, as that may be only 11 Å thick", "the search is short and can miss the lowest arrangement, and the barriers have no image lowering or band bending", "the k-mesh is shifted to leave out the zone's centre, so states at a band's very edge aren't sampled; a negative barrier means that the Fermi level lies in the band, and its size is rough", "VASP supplied the band edges' small steps from the k-mesh to the true extrema, and the spin–orbit shift"], "electron_barrier_eV": 4.39, "hole_barrier_eV": 0.91, "hse06_band_gap_eV": 5.3, "interface_energy_J_per_m2": 2.98, "values_are": "means over the cells", "cells_without_a_result": 0, "barrier_standard_error_eV": 0.08, "barrier_standard_error_is": "from the 0.14 eV by which such a contact's cells usually scatter", "chemical_potentials_against_the_elements_eV": {"C": 0.0, "Mg": -0.14, "In": -0.14}, "cells": [{"contact_face": "(001)", "contact_strains_percent": [-0.3, -4.1], "area_angstrom2": 49.4, "formula": "C180In15Mg20", "electron_barrier_eV": 4.26, "hole_barrier_eV": 1.04, "interface_energy_J_per_m2": 2.91, "k_mesh": [6, 2, 1], "largest_force_eV_per_angstrom": 0.187, "relaxation_settled": true, "thickest_mixed_layer_angstrom": 0.0, "contact_atoms": 35, "contact_atoms_over_3.6_angstrom_from_the_semiconductors": 25, "structure_from_the_learned_potential": {"lattice_angstrom": [[0.0, 4.361, 0.0], [-11.33, -2.18, 0.0], [-5.589, -1.413, 36.099]], "species": ["In", "In", "In", "In", "In", "Mg", "Mg", "Mg", "Mg", "Mg", "C", "C", "C", "C", "C", "C", "C", "C", "C", "C", "C", "C", "C", "C", "C", "C", "C", "C", "C", "C", "C", "C", "C", "C", "C", "C", "C", "C", "C", "C", "C", "C", "C", "C", "C", "C", "C", "C", "C", "C", "C", "C", "C", "C", "C", "C", "C", "C", "C", "C", "C", "C", "C", "C", "C", "C", "C", "C", "C", "C", "C", "C", "C", "C", "C", "C", "C", "C", "C", "C", "C", "C", "C", "C", "C", "C", "C", "C", "C", "C", "C", "C", "C", "C", "C", "C", "C", "C", "C", "C", "C", "C", "C", "C", "C", "C", "C", "C", "C", "C", "C", "C", "C", "C", "C", "C", "C", "C", "C", "C", "C", "C", "C", "C", "C", "C", "C", "C", "C", "C", "C", "C", "C", "C", "C", "C", "C", "C", "C", "C", "C", "C", "C", "C", "C", "C", "C", "C", "C", "C", "C", "C", "C", "C", "C", "C", "C", "C", "C", "C", "C", "C", "C", "C", "C", "C", "C", "C", "C", "C", "C", "C", "C", "C", "C", "C", "C", "C", "C", "C", "C", "C", "C", "C", "C", "C", "C", "C", "C", "C", "Mg", "Mg", "Mg", "Mg", "Mg", "In", "In", "In", "In", "In", "Mg", "Mg", "Mg", "Mg", "Mg", "In", "In", "In", "In", "In", "Mg", "Mg", "Mg", "Mg", "Mg"], "cartesian_positions_angstrom": [[-9.333, -1.131, -14.671], [-7.051, 1.049, -14.671], [-0.262, 3.26, -14.638], [-4.794, 3.261, -14.636], [-2.528, 1.044, -14.633], [-7.175, -1.22, -12.328], [-9.2, 0.963, -12.328], [-4.875, 1.226, -12.302], [-0.167, 1.225, -12.302], [-2.52, 3.098, -12.287], [-6.283, 2.18, -10.543], [-10.089, -0.004, -10.546], [-3.768, 2.184, -10.536], [-1.271, 2.18, -10.534], [-7.562, 0.011, -10.539], [-8.808, 2.19, -10.537], [-5.041, -0.01, -10.517], [-11.328, 2.168, -10.517], [-2.522, 0.003, -10.502], [-6.296, 0.73, -10.074], [-5.028, 2.908, -10.075], [-11.339, 0.726, -10.072], [-10.071, -1.453, -10.073], [-3.777, 0.726, -10.067], [-1.262, 0.72, -10.071], [-7.554, -1.455, -10.055], [-8.816, 0.724, -10.054], [-2.518, 2.904, -10.034], [-6.302, 0.728, -8.471], [-5.034, 2.904, -8.471], [-0.003, 2.909, -8.466], [-8.814, 0.724, -8.467], [-7.547, -1.451, -8.47], [-3.776, 0.728, -8.46], [-10.065, -1.456, -8.471], [-1.257, 0.734, -8.465], [-2.515, 2.908, -8.456], [-5.041, 1.452, -7.967], [-6.29, -0.725, -7.965], [-10.071, 1.453, -7.964], [-8.811, -0.731, -7.967], [-7.555, 1.455, -7.966], [-3.778, -0.731, -7.969], [0.007, 1.454, -7.963], [-2.518, 1.456, -7.963], [-1.259, 3.64, -7.964], [-6.294, -0.725, -6.415], [-5.036, 1.454, -6.417], [-8.816, -0.724, -6.422], [-7.554, 1.454, -6.418], [-10.071, 1.454, -6.415], [-11.326, -0.734, -6.412], [-3.78, -0.728, -6.422], [-2.52, 1.453, -6.418], [-1.26, 3.626, -6.415], [-6.295, 2.18, -5.907], [-5.034, 0.001, -5.904], [-10.072, 0.0, -5.903], [-7.557, -0.001, -5.908], [-2.52, -0.001, -5.912], [-1.258, 2.172, -5.905], [-11.332, -2.188, -5.905], [-3.777, 2.18, -5.905], [-8.812, 2.184, -5.907], [-6.289, 2.192, -4.365], [-10.066, 0.004, -4.36], [-5.033, 0.004, -4.362], [-1.254, 2.174, -4.364], [-2.51, 0.002, -4.368], [-3.765, 2.18, -4.362], [-7.549, 0.006, -4.364], [0.006, -0.004, -4.364], [-8.812, 2.186, -4.362], [-5.024, 2.91, -3.853], [-2.506, 2.91, -3.852], [-3.77, 0.726, -3.851], [0.0, 2.904, -3.852], [-1.25, 0.722, -3.85], [-8.807, 0.732, -3.852], [-10.072, -1.45, -3.85], [-6.291, 0.736, -3.854], [-7.551, -1.448, -3.853], [-5.036, 2.907, -2.313], [-2.518, 2.907, -2.313], [-3.777, 0.727, -2.313], [0.0, 2.907, -2.313], [-1.259, 0.727, -2.313], [-8.812, 0.727, -2.313], [-10.071, -1.454, -2.313], [-6.294, 0.727, -2.313], [-7.553, -1.454, -2.313], [-3.777, -0.727, -1.799], [-1.259, 3.634, -1.799], [-2.518, 1.454, -1.799], [-10.071, 1.454, -1.799], [0.0, 1.454, -1.799], [-7.553, 1.454, -1.799], [-8.812, -0.727, -1.799], [-5.036, 1.454, -1.799], [-6.294, -0.727, -1.799], [-3.777, -0.727, -0.257], [-1.259, 3.634, -0.257], [-2.518, 1.454, -0.257], [-10.071, 1.454, -0.257], [0.0, 1.454, -0.257], [-7.553, 1.454, -0.257], [-8.812, -0.727, -0.257], [-5.036, 1.454, -0.257], [-6.294, -0.727, -0.257], [-2.518, 0.0, 0.257], [0.0, 4.361, 0.257], [-1.259, 2.18, 0.257], [-8.812, 2.18, 0.257], [-10.071, 0.0, 0.257], [-6.294, 2.18, 0.257], [-7.553, 0.0, 0.257], [-3.777, 2.18, 0.257], [-5.036, 0.0, 0.257], [-2.518, 0.0, 1.799], [0.0, 4.361, 1.799], [-1.259, 2.18, 1.799], [-8.812, 2.18, 1.799], [-10.071, 0.0, 1.799], [-6.294, 2.18, 1.799], [-7.553, 0.0, 1.799], [-3.777, 2.18, 1.799], [-5.036, 0.0, 1.799], [-1.259, 0.727, 2.313], [-10.071, -1.454, 2.313], [0.0, 2.907, 2.313], [-7.553, -1.454, 2.313], [-8.812, 0.727, 2.313], [-5.036, 2.907, 2.313], [-6.294, 0.727, 2.313], [-2.518, 2.907, 2.313], [-3.777, 0.727, 2.313], [-1.255, 0.726, 3.855], [-10.071, -1.451, 3.851], [0.004, 2.91, 3.848], [-7.551, -1.459, 3.853], [-8.81, 0.726, 3.856], [-5.039, 2.907, 3.85], [-6.295, 0.736, 3.855], [-2.515, 2.904, 3.851], [-3.774, 0.728, 3.855], [-3.777, 3.63, 4.366], [-1.255, 3.63, 4.368], [-2.514, 1.452, 4.369], [-5.033, 1.456, 4.365], [0.002, 1.459, 4.364], [-6.297, -0.721, 4.364], [-10.07, 1.457, 4.36], [-8.81, -0.73, 4.362], [-7.554, 1.453, 4.37], [-3.77, -0.727, 5.919], [-2.511, 1.455, 5.918], [0.004, 1.457, 5.913], [-1.255, 3.637, 5.919], [-5.033, 1.45, 5.914], [-10.069, 1.451, 5.908], [-6.297, -0.723, 5.918], [-8.806, -0.732, 5.911], [-7.542, 1.459, 5.918], [-2.513, 0.001, 6.425], [-3.774, 2.18, 6.422], [-11.322, 2.183, 6.415], [-10.063, -0.001, 6.412], [-1.251, 2.184, 6.423], [-8.808, 2.174, 6.42], [-5.035, -0.004, 6.417], [-6.281, 2.187, 6.428], [-7.557, 0.005, 6.425], [-3.776, 2.191, 7.999], [-10.084, 0.013, 7.99], [-8.817, 2.185, 8.016], [-2.53, 0.008, 8.027], [-5.044, 0.007, 8.016], [-0.002, 0.014, 8.017], [-7.567, -0.002, 8.023], [-1.265, 2.18, 8.026], [-6.298, 2.182, 8.022], [-3.79, 0.728, 8.465], [-10.069, -1.45, 8.46], [-1.265, 0.739, 8.466], [-6.316, 0.741, 8.489], [-0.014, 2.919, 8.487], [-7.544, 2.918, 8.496], [-5.032, 2.901, 8.486], [-2.517, 2.912, 8.495], [-8.83, 0.721, 8.492], [-1.277, 3.836, 10.247], [-3.648, 1.975, 10.251], [-10.259, -0.212, 10.25], [-5.904, -0.447, 10.282], [-8.045, 1.766, 10.294], [-1.299, 1.801, 12.569], [-3.562, -0.342, 12.574], [-10.365, 1.837, 12.584], [-5.826, 1.81, 12.606], [-8.101, -0.367, 12.611], [-8.109, 1.823, 14.805], [-5.836, -0.359, 14.8], [-1.309, 3.999, 14.783], [-10.377, -0.349, 14.799], [-3.57, 1.831, 14.793], [-8.109, -0.359, 17.026], [-5.844, 1.824, 17.024], [-1.31, 1.82, 17.011], [-10.376, 1.827, 17.023], [-3.578, -0.356, 17.015], [-8.114, 1.824, 19.252], [-5.854, -0.347, 19.25], [-1.314, 4.005, 19.233], [-10.374, -0.346, 19.25], [-3.583, 1.825, 19.233]]}, "structure_relaxed_in_r2scan": {"lattice_angstrom": [[0.0, 4.361, 0.0], [-11.33, -2.18, 0.0], [-5.645, -1.489, 36.287]], "species": ["In", "In", "In", "In", "In", "Mg", "Mg", "Mg", "Mg", "Mg", "C", "C", "C", "C", "C", "C", "C", "C", "C", "C", "C", "C", "C", "C", "C", "C", "C", "C", "C", "C", "C", "C", "C", "C", "C", "C", "C", "C", "C", "C", "C", "C", "C", "C", "C", "C", "C", "C", "C", "C", "C", "C", "C", "C", "C", "C", "C", "C", "C", "C", "C", "C", "C", "C", "C", "C", "C", "C", "C", "C", "C", "C", "C", "C", "C", "C", "C", "C", "C", "C", "C", "C", "C", "C", "C", "C", "C", "C", "C", "C", "C", "C", "C", "C", "C", "C", "C", "C", "C", "C", "C", "C", "C", "C", "C", "C", "C", "C", "C", "C", "C", "C", "C", "C", "C", "C", "C", "C", "C", "C", "C", "C", "C", "C", "C", "C", "C", "C", "C", "C", "C", "C", "C", "C", "C", "C", "C", "C", "C", "C", "C", "C", "C", "C", "C", "C", "C", "C", "C", "C", "C", "C", "C", "C", "C", "C", "C", "C", "C", "C", "C", "C", "C", "C", "C", "C", "C", "C", "C", "C", "C", "C", "C", "C", "C", "C", "C", "C", "C", "C", "C", "C", "C", "C", "C", "C", "C", "C", "C", "C", "Mg", "Mg", "Mg", "Mg", "Mg", "In", "In", "In", "In", "In", "Mg", "Mg", "Mg", "Mg", "Mg", "In", "In", "In", "In", "In", "Mg", "Mg", "Mg", "Mg", "Mg"], "cartesian_positions_angstrom": [[-9.293, -1.069, -14.779], [-7.052, 1.088, -14.79], [-0.211, 3.304, -14.638], [-4.811, 3.322, -14.64], [-2.501, 1.07, -14.612], [-7.174, -1.202, -12.31], [-9.143, 0.96, -12.302], [-4.926, 1.275, -12.235], [-0.08, 1.286, -12.23], [-2.507, 3.083, -12.266], [-6.282, 2.178, -10.535], [-10.074, -0.002, -10.538], [-3.769, 2.185, -10.532], [-1.259, 2.186, -10.535], [-7.559, 0.01, -10.532], [-8.8, 2.19, -10.526], [-5.038, -0.011, -10.493], [-11.32, 2.168, -10.487], [-2.513, 0.004, -10.478], [-6.297, 0.727, -10.066], [-5.028, 2.912, -10.07], [-11.329, 0.73, -10.068], [-10.062, -1.454, -10.066], [-3.766, 0.723, -10.08], [-1.26, 0.724, -10.081], [-7.552, -1.454, -10.047], [-8.807, 0.726, -10.043], [-2.514, 2.904, -10.036], [-6.292, 0.733, -8.477], [-5.034, 2.91, -8.476], [0.006, 2.904, -8.476], [-8.809, 0.731, -8.476], [-7.547, -1.449, -8.476], [-3.773, 0.726, -8.467], [-10.063, -1.453, -8.474], [-1.256, 0.72, -8.464], [-2.516, 2.903, -8.46], [-5.029, 1.456, -7.978], [-6.29, -0.72, -7.975], [-10.068, 1.455, -7.972], [-8.808, -0.724, -7.974], [-7.549, 1.458, -7.974], [-3.775, -0.728, -7.974], [0.003, 1.45, -7.979], [-2.513, 1.448, -7.972], [-1.252, 3.628, -7.972], [-6.291, -0.726, -6.425], [-5.033, 1.453, -6.424], [-8.81, -0.728, -6.426], [-7.549, 1.452, -6.426], [-10.066, 1.456, -6.423], [-11.325, -0.728, -6.425], [-3.773, -0.725, -6.421], [-2.512, 1.455, -6.417], [-1.254, 3.637, -6.419], [-6.291, 2.181, -5.914], [-5.033, 0.0, -5.914], [-10.067, 0.001, -5.915], [-7.552, -0.001, -5.914], [-2.514, 0.002, -5.911], [-1.251, 2.182, -5.914], [-11.324, -2.179, -5.911], [-3.774, 2.18, -5.916], [-8.805, 2.181, -5.911], [-6.294, 2.177, -4.37], [-10.071, 0.0, -4.371], [-5.035, -0.002, -4.369], [-1.258, 2.185, -4.369], [-2.518, 0.003, -4.366], [-3.777, 2.181, -4.37], [-7.552, -0.003, -4.37], [0.0, 0.003, -4.367], [-8.812, 2.177, -4.368], [-5.036, 2.905, -3.855], [-2.519, 2.909, -3.855], [-3.779, 0.728, -3.855], [0.002, 2.909, -3.855], [-1.258, 0.732, -3.855], [-8.81, 0.724, -3.855], [-10.068, -1.452, -3.855], [-6.294, 0.724, -3.855], [-7.552, -1.456, -3.855], [-5.036, 2.907, -2.313], [-2.518, 2.907, -2.313], [-3.777, 0.727, -2.313], [0.0, 2.907, -2.313], [-1.259, 0.727, -2.313], [-8.812, 0.727, -2.313], [-10.071, -1.454, -2.313], [-6.294, 0.727, -2.313], [-7.553, -1.454, -2.313], [-3.777, -0.727, -1.799], [-1.259, 3.634, -1.799], [-2.518, 1.454, -1.799], [-10.071, 1.454, -1.799], [0.0, 1.454, -1.799], [-7.553, 1.454, -1.799], [-8.812, -0.727, -1.799], [-5.036, 1.454, -1.799], [-6.294, -0.727, -1.799], [-3.777, -0.727, -0.257], [-1.259, 3.634, -0.257], [-2.518, 1.454, -0.257], [-10.071, 1.454, -0.257], [0.0, 1.454, -0.257], [-7.553, 1.454, -0.257], [-8.812, -0.727, -0.257], [-5.036, 1.454, -0.257], [-6.294, -0.727, -0.257], [-2.518, 0.0, 0.257], [0.0, 4.361, 0.257], [-1.259, 2.18, 0.257], [-8.812, 2.18, 0.257], [-10.071, 0.0, 0.257], [-6.294, 2.18, 0.257], [-7.553, 0.0, 0.257], [-3.777, 2.18, 0.257], [-5.036, 0.0, 0.257], [-2.518, 0.0, 1.799], [0.0, 4.361, 1.799], [-1.259, 2.18, 1.799], [-8.812, 2.18, 1.799], [-10.071, 0.0, 1.799], [-6.294, 2.18, 1.799], [-7.553, 0.0, 1.799], [-3.777, 2.18, 1.799], [-5.036, 0.0, 1.799], [-1.259, 0.727, 2.313], [-10.071, -1.454, 2.313], [0.0, 2.907, 2.313], [-7.553, -1.454, 2.313], [-8.812, 0.727, 2.313], [-5.036, 2.907, 2.313], [-6.294, 0.727, 2.313], [-2.518, 2.907, 2.313], [-3.777, 0.727, 2.313], [-1.26, 0.73, 3.857], [-10.072, -1.454, 3.856], [-0.002, 2.908, 3.857], [-7.554, -1.453, 3.855], [-8.813, 0.727, 3.856], [-5.04, 2.906, 3.857], [-6.296, 0.729, 3.856], [-2.519, 2.909, 3.857], [-3.777, 0.727, 3.856], [-3.78, 3.634, 4.362], [-1.261, 3.636, 4.363], [-2.518, 1.455, 4.362], [-5.036, 1.452, 4.367], [-0.0, 1.454, 4.366], [-6.297, -0.724, 4.366], [-10.072, 1.453, 4.365], [-8.813, -0.727, 4.366], [-7.554, 1.456, 4.367], [-3.778, -0.723, 5.916], [-2.515, 1.454, 5.916], [-0.002, 1.454, 5.918], [-1.258, 3.636, 5.92], [-5.035, 1.455, 5.916], [-10.071, 1.456, 5.915], [-6.297, -0.725, 5.917], [-8.812, -0.727, 5.914], [-7.551, 1.454, 5.916], [-2.518, 0.001, 6.408], [-3.775, 2.183, 6.409], [-11.329, 2.181, 6.413], [-10.072, 0.002, 6.412], [-1.259, 2.182, 6.417], [-8.809, 2.18, 6.418], [-5.039, 0.001, 6.414], [-6.292, 2.183, 6.422], [-7.557, 0.001, 6.422], [-3.777, 2.186, 7.98], [-10.07, 0.004, 7.983], [-8.814, 2.186, 7.998], [-2.525, 0.004, 8.03], [-5.032, 0.01, 8.012], [0.007, 0.001, 8.018], [-7.559, 0.007, 8.006], [-1.26, 2.176, 8.018], [-6.29, 2.186, 8.003], [-3.78, 0.724, 8.429], [-10.063, -1.46, 8.456], [-1.256, 0.736, 8.418], [-6.306, 0.749, 8.456], [-0.002, 2.905, 8.479], [-7.541, 2.923, 8.479], [-5.03, 2.908, 8.477], [-2.52, 2.903, 8.477], [-8.82, 0.722, 8.473], [-1.29, 3.785, 10.166], [-3.739, 2.004, 10.212], [-10.245, -0.208, 10.229], [-6.052, -0.506, 10.204], [-8.139, 1.806, 10.26], [-1.315, 1.765, 12.528], [-3.628, -0.34, 12.57], [-10.378, 1.835, 12.652], [-5.888, 1.816, 12.672], [-8.115, -0.382, 12.72], [-8.126, 1.811, 14.929], [-5.87, -0.372, 14.894], [-1.329, 3.983, 14.779], [-10.386, -0.372, 14.866], [-3.602, 1.818, 14.79], [-8.141, -0.377, 17.211], [-5.874, 1.806, 17.153], [-1.341, 1.804, 17.016], [-10.398, 1.807, 17.133], [-3.599, -0.372, 17.026], [-8.146, 1.794, 19.454], [-5.874, -0.373, 19.396], [-1.355, 3.983, 19.289], [-10.419, -0.377, 19.387], [-3.611, 1.798, 19.3]]}}, {"contact_face": "(101)", "contact_strains_percent": [6.0, 3.6], "area_angstrom2": 38.4, "formula": "C126In10Mg14", "electron_barrier_eV": 4.45, "hole_barrier_eV": 0.84, "interface_energy_J_per_m2": 3.01, "k_mesh": [6, 6, 1], "largest_force_eV_per_angstrom": 0.315, "relaxation_settled": true, "thickest_mixed_layer_angstrom": 0.0, "contact_atoms": 24, "contact_atoms_over_3.6_angstrom_from_the_semiconductors": 16, "structure_from_the_learned_potential": {"lattice_angstrom": [[-1.259, 6.541, 0.0], [-5.035, -4.361, 0.0], [1.088, 2.253, 32.959]], "species": ["Mg", "In", "Mg", "In", "In", "Mg", "Mg", "Mg", "C", "C", "C", "C", "C", "C", "C", "C", "C", "C", "C", "C", "C", "C", "C", "C", "C", "C", "C", "C", "C", "C", "C", "C", "C", "C", "C", "C", "C", "C", "C", "C", "C", "C", "C", "C", "C", "C", "C", "C", "C", "C", "C", "C", "C", "C", "C", "C", "C", "C", "C", "C", "C", "C", "C", "C", "C", "C", "C", "C", "C", "C", "C", "C", "C", "C", "C", "C", "C", "C", "C", "C", "C", "C", "C", "C", "C", "C", "C", "C", "C", "C", "C", "C", "C", "C", "C", "C", "C", "C", "C", "C", "C", "C", "C", "C", "C", "C", "C", "C", "C", "C", "C", "C", "C", "C", "C", "C", "C", "C", "C", "C", "C", "C", "C", "C", "C", "C", "C", "C", "C", "C", "C", "C", "C", "C", "Mg", "Mg", "Mg", "Mg", "In", "In", "In", "Mg", "In", "In", "Mg", "Mg", "In", "In", "Mg", "Mg"], "cartesian_positions_angstrom": [[-4.706, 1.214, -12.858], [-2.381, 3.269, -12.801], [-4.431, -2.272, -12.828], [-1.716, -0.176, -12.767], [-4.972, -0.448, -10.468], [-3.787, 3.942, -10.263], [-2.513, 1.381, -10.251], [-6.27, 2.201, -10.251], [-1.26, 0.733, -8.509], [-5.035, 2.918, -8.501], [-2.526, 2.906, -8.501], [-3.781, 0.721, -8.465], [-1.251, 5.082, -8.49], [-2.52, -1.44, -8.468], [-5.038, -1.444, -8.454], [-1.262, -0.724, -8.031], [-5.039, -2.898, -8.025], [-5.031, 1.461, -8.007], [-2.515, 1.456, -7.991], [-1.271, 3.635, -8.01], [-3.778, 3.634, -7.995], [-3.768, -0.726, -7.983], [-2.518, 1.454, -6.409], [-5.04, -2.903, -6.424], [-1.249, -0.725, -6.423], [-5.027, 1.456, -6.416], [-3.775, -0.721, -6.405], [-3.777, 3.632, -6.416], [-1.269, 3.631, -6.422], [-1.259, 2.184, -5.913], [-3.772, 2.182, -5.905], [0.006, 0.002, -5.918], [-2.51, 0.001, -5.911], [-2.519, 4.363, -5.913], [-5.044, 0.0, -5.913], [-3.779, -2.179, -5.914], [-1.257, 2.181, -4.368], [-3.768, 2.182, -4.364], [-6.288, 2.184, -4.366], [-3.779, -2.186, -4.367], [-5.037, -0.0, -4.367], [-2.517, -0.002, -4.364], [-2.52, 4.357, -4.367], [-5.035, -1.454, -3.852], [-1.262, 5.088, -3.854], [-3.776, 0.729, -3.856], [-5.026, 2.903, -3.85], [-1.258, 0.727, -3.856], [-2.513, 2.905, -3.849], [-2.519, -1.457, -3.852], [-5.036, -1.454, -2.313], [-1.259, 5.088, -2.313], [-3.777, 0.727, -2.313], [-5.036, 2.907, -2.313], [-1.259, 0.727, -2.313], [-2.518, 2.907, -2.313], [-2.518, -1.454, -2.313], [-3.777, -0.727, -1.799], [-5.036, 1.454, -1.799], [-2.518, 1.454, -1.799], [-3.777, 3.634, -1.799], [-5.036, -2.907, -1.799], [-1.259, 3.634, -1.799], [-1.259, -0.727, -1.799], [-3.777, -0.727, -0.257], [-5.036, 1.454, -0.257], [-2.518, 1.454, -0.257], [-3.777, 3.634, -0.257], [-5.036, -2.907, -0.257], [-1.259, 3.634, -0.257], [-1.259, -0.727, -0.257], [-2.518, 0.0, 0.257], [-3.777, 2.18, 0.257], [-1.259, 2.18, 0.257], [-2.518, 4.361, 0.257], [-3.777, -2.18, 0.257], [-5.036, 0.0, 0.257], [-1.259, 6.541, 0.257], [-2.518, 0.0, 1.799], [-3.777, 2.18, 1.799], [-1.259, 2.18, 1.799], [-2.518, 4.361, 1.799], [-3.777, -2.18, 1.799], [-5.036, 0.0, 1.799], [-1.259, 6.541, 1.799], [-1.259, 0.727, 2.313], [-2.518, 2.907, 2.313], [-5.036, -1.454, 2.313], [-1.259, 5.088, 2.313], [-2.518, -1.454, 2.313], [-3.777, 0.727, 2.313], [-5.036, 2.907, 2.313], [-1.262, 0.719, 3.853], [-2.521, 2.904, 3.848], [-5.034, -1.46, 3.854], [-1.254, 5.085, 3.853], [-2.516, -1.456, 3.856], [-3.776, 0.727, 3.857], [-5.032, 2.906, 3.849], [-2.516, 1.454, 4.37], [-3.777, 3.631, 4.366], [-3.777, -0.729, 4.364], [-1.253, -0.734, 4.369], [-5.036, -2.917, 4.365], [-1.261, 3.629, 4.361], [-5.035, 1.456, 4.367], [-3.78, -0.728, 5.911], [-2.519, 1.445, 5.914], [-3.78, 3.625, 5.911], [-1.256, 3.634, 5.909], [-1.255, -0.732, 5.917], [-5.034, 1.458, 5.917], [-5.037, -2.911, 5.915], [-3.776, -2.184, 6.416], [-1.26, 2.177, 6.411], [-2.522, 4.35, 6.413], [-2.518, -0.007, 6.413], [-5.032, 0.003, 6.41], [-1.262, 6.542, 6.42], [-3.77, 2.177, 6.42], [-1.252, 2.189, 7.989], [-2.521, 0.003, 7.986], [-3.772, 2.184, 8.006], [-5.04, 0.005, 8.0], [-3.776, -2.177, 8.012], [-2.511, 4.367, 8.008], [0.003, 0.011, 8.023], [-1.268, 5.088, 8.449], [-5.017, -1.437, 8.442], [-3.789, 0.739, 8.474], [-2.502, 2.905, 8.475], [-2.516, -1.45, 8.476], [-1.26, 0.736, 8.483], [-5.027, 2.91, 8.502], [-3.658, 3.657, 10.21], [-2.662, -0.009, 10.213], [-5.451, 1.337, 10.293], [-0.891, 2.312, 10.268], [-4.652, -0.404, 12.679], [-4.154, -3.476, 12.774], [-2.471, 1.901, 12.711], [-2.716, 5.168, 12.736], [-5.576, -2.13, 15.24], [-6.186, 1.144, 15.262], [-3.571, 3.362, 15.218], [-2.999, 0.067, 15.193], [-3.495, -1.755, 17.648], [-4.115, 1.598, 17.657], [-1.53, 3.715, 17.751], [-1.097, 0.42, 17.719]]}, "structure_relaxed_in_r2scan": {"lattice_angstrom": [[-1.259, 6.541, 0.0], [-5.035, -4.361, 0.0], [1.02, 2.307, 33.205]], "species": ["Mg", "In", "Mg", "In", "In", "Mg", "Mg", "Mg", "C", "C", "C", "C", "C", "C", "C", "C", "C", "C", "C", "C", "C", "C", "C", "C", "C", "C", "C", "C", "C", "C", "C", "C", "C", "C", "C", "C", "C", "C", "C", "C", "C", "C", "C", "C", "C", "C", "C", "C", "C", "C", "C", "C", "C", "C", "C", "C", "C", "C", "C", "C", "C", "C", "C", "C", "C", "C", "C", "C", "C", "C", "C", "C", "C", "C", "C", "C", "C", "C", "C", "C", "C", "C", "C", "C", "C", "C", "C", "C", "C", "C", "C", "C", "C", "C", "C", "C", "C", "C", "C", "C", "C", "C", "C", "C", "C", "C", "C", "C", "C", "C", "C", "C", "C", "C", "C", "C", "C", "C", "C", "C", "C", "C", "C", "C", "C", "C", "C", "C", "C", "C", "C", "C", "C", "C", "Mg", "Mg", "Mg", "Mg", "In", "In", "In", "Mg", "In", "In", "Mg", "Mg", "In", "In", "Mg", "Mg"], "cartesian_positions_angstrom": [[-4.67, 1.062, -12.959], [-2.279, 3.211, -12.852], [-4.31, -2.305, -12.952], [-1.623, -0.183, -12.79], [-5.172, -0.565, -10.491], [-3.701, 3.979, -10.259], [-2.581, 1.291, -10.248], [-6.248, 2.215, -10.203], [-1.264, 0.738, -8.492], [-5.03, 2.929, -8.479], [-2.524, 2.919, -8.481], [-3.794, 0.728, -8.436], [-1.258, 5.088, -8.457], [-2.524, -1.428, -8.444], [-5.041, -1.437, -8.426], [-1.267, -0.717, -8.018], [-5.04, -2.894, -8.017], [-5.036, 1.465, -8.008], [-2.526, 1.465, -7.998], [-1.271, 3.642, -7.988], [-3.781, 3.648, -7.994], [-3.774, -0.718, -7.987], [-2.517, 1.46, -6.422], [-5.035, -2.899, -6.422], [-1.255, -0.723, -6.422], [-5.034, 1.462, -6.415], [-3.776, -0.721, -6.406], [-3.782, 3.64, -6.417], [-1.266, 3.646, -6.418], [-1.26, 2.191, -5.919], [-3.773, 2.188, -5.912], [-0.001, 0.006, -5.924], [-2.514, 0.006, -5.916], [-2.524, 4.366, -5.913], [-5.036, 0.007, -5.916], [-3.778, -2.174, -5.912], [-1.262, 2.187, -4.369], [-3.781, 2.18, -4.361], [-6.298, 2.185, -4.372], [-3.78, -2.178, -4.364], [-5.04, 0.006, -4.372], [-2.518, 0.007, -4.365], [-2.52, 4.364, -4.365], [-5.038, -1.448, -3.857], [-1.26, 5.093, -3.856], [-3.781, 0.727, -3.855], [-5.041, 2.91, -3.857], [-1.259, 0.734, -3.856], [-2.522, 2.91, -3.856], [-2.519, -1.447, -3.858], [-5.036, -1.454, -2.313], [-1.259, 5.088, -2.313], [-3.777, 0.727, -2.313], [-5.036, 2.907, -2.313], [-1.259, 0.727, -2.313], [-2.518, 2.907, -2.313], [-2.518, -1.454, -2.313], [-3.777, -0.727, -1.799], [-5.036, 1.454, -1.799], [-2.518, 1.454, -1.799], [-3.777, 3.634, -1.799], [-5.036, -2.907, -1.799], [-1.259, 3.634, -1.799], [-1.259, -0.727, -1.799], [-3.777, -0.727, -0.257], [-5.036, 1.454, -0.257], [-2.518, 1.454, -0.257], [-3.777, 3.634, -0.257], [-5.036, -2.907, -0.257], [-1.259, 3.634, -0.257], [-1.259, -0.727, -0.257], [-2.518, 0.0, 0.257], [-3.777, 2.18, 0.257], [-1.259, 2.18, 0.257], [-2.518, 4.361, 0.257], [-3.777, -2.18, 0.257], [-5.036, 0.0, 0.257], [-1.259, 6.541, 0.257], [-2.518, 0.0, 1.799], [-3.777, 2.18, 1.799], [-1.259, 2.18, 1.799], [-2.518, 4.361, 1.799], [-3.777, -2.18, 1.799], [-5.036, 0.0, 1.799], [-1.259, 6.541, 1.799], [-1.259, 0.727, 2.313], [-2.518, 2.907, 2.313], [-5.036, -1.454, 2.313], [-1.259, 5.088, 2.313], [-2.518, -1.454, 2.313], [-3.777, 0.727, 2.313], [-5.036, 2.907, 2.313], [-1.263, 0.729, 3.854], [-2.524, 2.912, 3.856], [-5.039, -1.454, 3.857], [-1.256, 5.09, 3.858], [-2.517, -1.453, 3.856], [-3.779, 0.722, 3.854], [-5.04, 2.908, 3.854], [-2.523, 1.456, 4.359], [-3.783, 3.636, 4.367], [-3.778, -0.732, 4.366], [-1.258, -0.724, 4.362], [-5.04, -2.908, 4.367], [-1.263, 3.635, 4.361], [-5.033, 1.456, 4.365], [-3.78, -0.729, 5.919], [-2.521, 1.455, 5.906], [-3.774, 3.638, 5.916], [-1.264, 3.636, 5.912], [-1.262, -0.722, 5.917], [-5.035, 1.45, 5.915], [-5.041, -2.912, 5.916], [-3.779, -2.188, 6.415], [-1.262, 2.181, 6.412], [-2.52, 4.365, 6.413], [-2.523, 0.004, 6.421], [-5.04, -0.002, 6.415], [-1.257, 6.539, 6.422], [-3.778, 2.184, 6.416], [-1.256, 2.177, 7.983], [-2.526, 0.0, 7.993], [-3.777, 2.173, 7.992], [-5.05, -0.009, 8.01], [-3.779, -2.179, 8.014], [-2.516, 4.355, 8.019], [-0.012, -0.003, 8.019], [-1.28, 5.076, 8.43], [-5.025, -1.448, 8.438], [-3.799, 0.73, 8.472], [-2.508, 2.889, 8.466], [-2.519, -1.454, 8.46], [-1.264, 0.728, 8.489], [-5.036, 2.897, 8.486], [-3.684, 3.642, 10.16], [-2.632, -0.009, 10.217], [-5.382, 1.308, 10.242], [-0.924, 2.306, 10.256], [-4.621, -0.448, 12.751], [-4.06, -3.505, 12.828], [-2.429, 1.766, 12.838], [-2.613, 5.116, 12.804], [-5.49, -2.168, 15.413], [-6.106, 1.21, 15.401], [-3.442, 3.336, 15.338], [-2.898, 0.023, 15.335], [-3.389, -1.779, 17.721], [-4.045, 1.565, 17.741], [-1.5, 3.716, 17.904], [-1.023, 0.46, 17.896]]}}, {"contact_face": "(101)", "contact_strains_percent": [6.0, 3.6], "area_angstrom2": 38.4, "formula": "C126In11Mg13", "electron_barrier_eV": 4.45, "hole_barrier_eV": 0.84, "interface_energy_J_per_m2": 3.01, "k_mesh": [6, 6, 1], "largest_force_eV_per_angstrom": 0.224, "relaxation_settled": true, "thickest_mixed_layer_angstrom": 0.0, "contact_atoms": 24, "contact_atoms_over_3.6_angstrom_from_the_semiconductors": 16, "structure_from_the_learned_potential": {"lattice_angstrom": [[-1.259, 6.541, 0.0], [-5.035, -4.361, 0.0], [1.594, 0.057, 33.013]], "species": ["Mg", "In", "In", "In", "Mg", "Mg", "Mg", "Mg", "C", "C", "C", "C", "C", "C", "C", "C", "C", "C", "C", "C", "C", "C", "C", "C", "C", "C", "C", "C", "C", "C", "C", "C", "C", "C", "C", "C", "C", "C", "C", "C", "C", "C", "C", "C", "C", "C", "C", "C", "C", "C", "C", "C", "C", "C", "C", "C", "C", "C", "C", "C", "C", "C", "C", "C", "C", "C", "C", "C", "C", "C", "C", "C", "C", "C", "C", "C", "C", "C", "C", "C", "C", "C", "C", "C", "C", "C", "C", "C", "C", "C", "C", "C", "C", "C", "C", "C", "C", "C", "C", "C", "C", "C", "C", "C", "C", "C", "C", "C", "C", "C", "C", "C", "C", "C", "C", "C", "C", "C", "C", "C", "C", "C", "C", "C", "C", "C", "C", "C", "C", "C", "C", "C", "C", "C", "Mg", "Mg", "In", "In", "In", "In", "Mg", "Mg", "In", "In", "Mg", "Mg", "In", "In", "Mg", "Mg"], "cartesian_positions_angstrom": [[-5.056, -1.412, -12.895], [-5.617, 1.671, -12.708], [-3.382, 4.061, -12.691], [-2.326, 0.844, -12.636], [-1.471, 4.017, -10.305], [-3.398, -0.75, -10.279], [-0.217, 1.154, -10.279], [-3.784, 2.182, -10.218], [-5.041, 2.908, -8.5], [-3.776, 0.724, -8.505], [-2.517, 2.906, -8.503], [-5.036, -1.456, -8.496], [-2.505, -1.459, -8.47], [-1.253, 5.102, -8.476], [-1.274, 0.724, -8.479], [-1.253, -0.722, -8.04], [-3.776, 3.639, -8.021], [-2.512, 1.449, -8.018], [-5.036, 1.449, -8.022], [-3.768, -0.724, -7.999], [-5.04, -2.918, -7.999], [-1.265, 3.638, -8.009], [-3.775, 3.635, -6.421], [-1.257, -0.724, -6.428], [-5.031, 1.456, -6.424], [-5.03, -2.903, -6.412], [-3.781, -0.726, -6.412], [-2.519, 1.454, -6.417], [-1.259, 3.634, -6.417], [-2.518, -0.003, -5.919], [-2.521, 4.366, -5.92], [-1.259, 6.538, -5.917], [-3.776, 2.183, -5.916], [-3.77, -2.178, -5.913], [-5.037, 0.002, -5.917], [-1.26, 2.18, -5.914], [-5.031, -4.359, -4.368], [-2.517, -0.003, -4.37], [-2.523, 4.361, -4.371], [-3.775, 2.184, -4.363], [-1.259, 2.182, -4.364], [-3.774, -2.181, -4.366], [-5.036, -0.002, -4.366], [-5.032, -1.455, -3.85], [-1.263, 5.086, -3.856], [-3.774, 0.724, -3.856], [-5.036, 2.908, -3.85], [-1.257, 0.724, -3.855], [-2.516, 2.913, -3.851], [-2.518, -1.452, -3.85], [-5.036, -1.454, -2.313], [-1.259, 5.088, -2.313], [-3.777, 0.727, -2.313], [-5.036, 2.907, -2.313], [-1.259, 0.727, -2.313], [-2.518, 2.907, -2.313], [-2.518, -1.454, -2.313], [-3.777, -0.727, -1.799], [-5.036, 1.454, -1.799], [-2.518, 1.454, -1.799], [-3.777, 3.634, -1.799], [-5.036, -2.907, -1.799], [-1.259, 3.634, -1.799], [-1.259, -0.727, -1.799], [-3.777, -0.727, -0.257], [-5.036, 1.454, -0.257], [-2.518, 1.454, -0.257], [-3.777, 3.634, -0.257], [-5.036, -2.907, -0.257], [-1.259, 3.634, -0.257], [-1.259, -0.727, -0.257], [-2.518, 0.0, 0.257], [-3.777, 2.18, 0.257], [-1.259, 2.18, 0.257], [-2.518, 4.361, 0.257], [-3.777, -2.18, 0.257], [-5.036, 0.0, 0.257], [-1.259, 6.541, 0.257], [-2.518, 0.0, 1.799], [-3.777, 2.18, 1.799], [-1.259, 2.18, 1.799], [-2.518, 4.361, 1.799], [-3.777, -2.18, 1.799], [-5.036, 0.0, 1.799], [-1.259, 6.541, 1.799], [-1.259, 0.727, 2.313], [-2.518, 2.907, 2.313], [-5.036, -1.454, 2.313], [-1.259, 5.088, 2.313], [-2.518, -1.454, 2.313], [-3.777, 0.727, 2.313], [-5.036, 2.907, 2.313], [-1.258, 0.73, 3.854], [-2.521, 2.906, 3.855], [-5.034, -1.454, 3.855], [-1.262, 5.087, 3.848], [-2.518, -1.453, 3.853], [-3.777, 0.726, 3.852], [-5.038, 2.908, 3.852], [-5.037, 1.453, 4.366], [-1.259, 3.634, 4.365], [-5.035, -2.905, 4.369], [-1.257, -0.725, 4.365], [-3.776, -0.728, 4.369], [-2.52, 1.453, 4.364], [-3.78, 3.635, 4.368], [-1.262, -0.731, 5.912], [-5.038, 1.448, 5.92], [-1.266, 3.628, 5.914], [-3.785, -0.728, 5.913], [-2.528, 1.447, 5.904], [-5.04, -2.913, 5.919], [-3.782, 3.634, 5.917], [-2.52, -0.007, 6.406], [-1.273, 2.17, 6.407], [-2.523, 4.359, 6.419], [-5.044, -0.005, 6.421], [-5.038, -4.367, 6.423], [-3.779, 2.184, 6.421], [-3.782, -2.181, 6.422], [-2.524, -0.014, 7.961], [-1.271, 2.172, 7.989], [-5.041, -0.0, 7.998], [-2.523, 4.363, 8.007], [-6.298, 2.175, 8.008], [-3.784, 2.184, 8.018], [-3.784, -2.189, 8.022], [-3.774, 0.723, 8.443], [-5.046, -1.461, 8.458], [-2.517, 2.913, 8.473], [-1.28, 0.716, 8.468], [-2.526, -1.446, 8.474], [-1.263, 5.072, 8.482], [-5.042, 2.9, 8.518], [-6.246, 2.068, 10.282], [-3.872, 3.821, 10.297], [-0.896, 3.358, 10.471], [-2.857, 0.542, 10.496], [-1.732, -0.953, 12.856], [-4.245, -3.031, 12.852], [-2.342, 2.401, 12.925], [-4.902, 0.316, 12.917], [-4.146, 1.911, 15.36], [-1.595, 4.081, 15.378], [-3.502, -1.365, 15.303], [-0.951, 0.779, 15.3], [-2.722, 0.361, 17.765], [-5.304, -1.86, 17.761], [-3.399, 3.592, 17.78], [-5.936, 1.43, 17.879]]}, "structure_relaxed_in_r2scan": {"lattice_angstrom": [[-1.259, 6.541, 0.0], [-5.035, -4.361, 0.0], [1.726, 0.033, 33.285]], "species": ["Mg", "In", "In", "In", "Mg", "Mg", "Mg", "Mg", "C", "C", "C", "C", "C", "C", "C", "C", "C", "C", "C", "C", "C", "C", "C", "C", "C", "C", "C", "C", "C", "C", "C", "C", "C", "C", "C", "C", "C", "C", "C", "C", "C", "C", "C", "C", "C", "C", "C", "C", "C", "C", "C", "C", "C", "C", "C", "C", "C", "C", "C", "C", "C", "C", "C", "C", "C", "C", "C", "C", "C", "C", "C", "C", "C", "C", "C", "C", "C", "C", "C", "C", "C", "C", "C", "C", "C", "C", "C", "C", "C", "C", "C", "C", "C", "C", "C", "C", "C", "C", "C", "C", "C", "C", "C", "C", "C", "C", "C", "C", "C", "C", "C", "C", "C", "C", "C", "C", "C", "C", "C", "C", "C", "C", "C", "C", "C", "C", "C", "C", "C", "C", "C", "C", "C", "C", "Mg", "Mg", "In", "In", "In", "In", "Mg", "Mg", "In", "In", "Mg", "Mg", "In", "In", "Mg", "Mg"], "cartesian_positions_angstrom": [[-5.032, -1.371, -12.991], [-5.632, 1.716, -12.826], [-3.234, 4.006, -12.8], [-2.287, 0.822, -12.743], [-1.459, 4.006, -10.266], [-3.356, -0.732, -10.244], [-0.204, 1.089, -10.254], [-3.773, 2.189, -10.172], [-5.04, 2.912, -8.478], [-3.779, 0.725, -8.478], [-2.509, 2.913, -8.482], [-5.038, -1.456, -8.458], [-2.509, -1.463, -8.401], [-1.254, 5.105, -8.435], [-1.277, 0.73, -8.446], [-1.26, -0.722, -8.026], [-3.773, 3.636, -8.008], [-2.517, 1.454, -8.007], [-5.04, 1.455, -8.004], [-3.781, -0.727, -7.996], [-5.038, -2.908, -7.989], [-1.256, 3.64, -7.99], [-3.777, 3.631, -6.416], [-1.255, -0.723, -6.407], [-5.032, 1.455, -6.424], [-5.033, -2.9, -6.416], [-3.781, -0.725, -6.409], [-2.522, 1.458, -6.425], [-1.259, 3.636, -6.415], [-2.519, 0.002, -5.921], [-2.52, 4.363, -5.919], [-1.251, 6.546, -5.918], [-3.778, 2.18, -5.91], [-3.773, -2.177, -5.916], [-5.038, 0.003, -5.915], [-1.26, 2.182, -5.919], [-5.033, -4.356, -4.365], [-2.519, 0.008, -4.365], [-2.518, 4.364, -4.364], [-3.773, 2.183, -4.362], [-1.261, 2.183, -4.372], [-3.779, -2.178, -4.365], [-5.037, 0.002, -4.367], [-5.038, -1.451, -3.855], [-1.258, 5.092, -3.856], [-3.78, 0.729, -3.855], [-5.031, 2.91, -3.855], [-1.256, 0.731, -3.856], [-2.515, 2.911, -3.854], [-2.519, -1.448, -3.858], [-5.036, -1.454, -2.313], [-1.259, 5.088, -2.313], [-3.777, 0.727, -2.313], [-5.036, 2.907, -2.313], [-1.259, 0.727, -2.313], [-2.518, 2.907, -2.313], [-2.518, -1.454, -2.313], [-3.777, -0.727, -1.799], [-5.036, 1.454, -1.799], [-2.518, 1.454, -1.799], [-3.777, 3.634, -1.799], [-5.036, -2.907, -1.799], [-1.259, 3.634, -1.799], [-1.259, -0.727, -1.799], [-3.777, -0.727, -0.257], [-5.036, 1.454, -0.257], [-2.518, 1.454, -0.257], [-3.777, 3.634, -0.257], [-5.036, -2.907, -0.257], [-1.259, 3.634, -0.257], [-1.259, -0.727, -0.257], [-2.518, 0.0, 0.257], [-3.777, 2.18, 0.257], [-1.259, 2.18, 0.257], [-2.518, 4.361, 0.257], [-3.777, -2.18, 0.257], [-5.036, 0.0, 0.257], [-1.259, 6.541, 0.257], [-2.518, 0.0, 1.799], [-3.777, 2.18, 1.799], [-1.259, 2.18, 1.799], [-2.518, 4.361, 1.799], [-3.777, -2.18, 1.799], [-5.036, 0.0, 1.799], [-1.259, 6.541, 1.799], [-1.259, 0.727, 2.313], [-2.518, 2.907, 2.313], [-5.036, -1.454, 2.313], [-1.259, 5.088, 2.313], [-2.518, -1.454, 2.313], [-3.777, 0.727, 2.313], [-5.036, 2.907, 2.313], [-1.255, 0.721, 3.854], [-2.517, 2.906, 3.856], [-5.032, -1.456, 3.855], [-1.257, 5.088, 3.856], [-2.519, -1.457, 3.855], [-3.774, 0.726, 3.855], [-5.028, 2.906, 3.856], [-5.031, 1.453, 4.369], [-1.256, 3.632, 4.365], [-5.03, -2.912, 4.364], [-1.258, -0.732, 4.367], [-3.776, -0.729, 4.369], [-2.514, 1.452, 4.362], [-3.773, 3.633, 4.374], [-1.254, -0.735, 5.911], [-5.036, 1.453, 5.92], [-1.255, 3.632, 5.915], [-3.778, -0.733, 5.914], [-2.519, 1.449, 5.906], [-5.031, -2.907, 5.914], [-3.777, 3.63, 5.926], [-2.514, -0.008, 6.397], [-1.261, 2.172, 6.412], [-2.516, 4.355, 6.42], [-5.031, 0.0, 6.418], [-5.035, -4.36, 6.419], [-3.775, 2.176, 6.425], [-3.775, -2.183, 6.434], [-2.514, -0.003, 7.946], [-1.267, 2.177, 7.987], [-5.04, 0.001, 8.001], [-2.512, 4.368, 8.007], [-6.291, 2.187, 8.002], [-3.773, 2.176, 8.021], [-3.786, -2.174, 8.028], [-3.769, 0.716, 8.433], [-5.048, -1.453, 8.452], [-2.51, 2.914, 8.467], [-1.274, 0.726, 8.454], [-2.52, -1.435, 8.456], [-1.256, 5.082, 8.466], [-5.03, 2.906, 8.508], [-6.237, 2.05, 10.272], [-3.835, 3.75, 10.237], [-0.908, 3.215, 10.502], [-2.874, 0.316, 10.478], [-1.654, -0.827, 12.956], [-4.26, -2.972, 12.863], [-2.348, 2.441, 13.042], [-4.877, 0.276, 13.009], [-4.175, 1.94, 15.487], [-1.519, 4.061, 15.587], [-3.408, -1.386, 15.392], [-0.888, 0.816, 15.422], [-2.719, 0.406, 17.834], [-5.139, -1.937, 17.874], [-3.337, 3.582, 17.941], [-5.919, 1.429, 18.003]]}}], "notes_on_the_results": {"notes": ["the chemical potentials given are in the middle of the range that the two crystals allow; the search could add or remove atoms at those, as if from a reservoir, and the interface energy includes what that gained; had the two crystals been their only source, with pure elements left over, the same cells would give about 3.1 J/m², or less if those elements reacted in turn"]}, "run_times": ["structure search with the learned potential PET-MAD, 8 runs (150 to 235 atoms): 644 to 1,315 s each on 16 vCPUs (AMD EPYC, Intel Xeon).", "r²SCAN relaxation in our DFT code, 3 runs (150 to 215 atoms): 124 to 439 s each on 16 vCPUs (AMD EPYC, Intel Xeon).", "r²SCAN single point in our DFT code (215 atoms): 316 s on 16 vCPUs (Intel Xeon).", "r²SCAN single point in our DFT code, 2 runs (150 atoms): 116 to 120 s each on 16 vCPUs (AMD EPYC)."]}